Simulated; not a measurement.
{"formula": "La3ZrZn4", "space_group": "P4/mmm", "property": "orbital make-up of the electronic states", "method": {"name": "r²SCAN, with Löwdin's projections of the states", "program": "our DFT code", "known_error": "In our tests on 61 crystals, our DFT code and VASP agreed within 0.05 eV on a centre and 1 point on a share nine times in ten, but another choice of orbitals often changes a share by 10 to 60% of itself, and typically moves a centre by 0.1 eV, or by 0.3 for an early metal's d and 0.7 for a metal's p."}, "notes": ["Our DFT code projects the states on free atoms' orbitals, made orthogonal by Löwdin's method, and our own script averages over energy, so counts and shares are approximate.", "A shell's centre is the mean energy of the middle 80% of its filled states, over all its element's atoms, and its marks are the means around their 10% and 90% points. Its count includes its share of the bonds, so a formally empty shell has one too.", "In our tests against measurement (in arXiv:1505.05245 and arXiv:2007.11150), r²SCAN put the d states of Zn and Cd 1.6 to 3.2 eV too high.", "Energies are from the Fermi level, and states are counted down to −12 eV, or −17 for La 5d, Zr 4d and Zn 3d. A shell may have gaps between its marks, so its centre is a mean and needn't be a level. Weight in a distant band can pull a mark far out, and the centre too.", "Densities of states are of both spins, and are converged to about 5%, except beside narrow peaks and in dips. Those at the Fermi level are averaged over about 0.1 eV, so beside a steep edge they take in its tail.", "The rest of the states lies in shells that aren't named, such as most elements' outer s, or in no orbital, as between the atoms. Most metals' empty p shells aren't projected on, so their neighbours' counts and shares take in part of that weight.", "The d shell of La is wide enough to take in part of the neighbours' states, so its weight in the filled states and at the Fermi level can be too high.", "The f shell of La is empty in the free atom, so its count is mixed in from other states, and its weight in the filled states and at the Fermi level depends much on the projection."], "caution": "The crystal's structure or ground state is in some doubt; see the notes after the results.", "values": {"filled_shells": {"La 5d": {"electrons_per_atom": 2.7, "centre_eV": -1.62, "lower_mark_eV": -4.5, "upper_mark_eV": -0.2}, "La 4f": {"electrons_per_atom": 0.2, "centre_eV": -0.97, "lower_mark_eV": -3.9, "upper_mark_eV": -0.1}, "Zr 4d": {"electrons_per_atom": 3.5, "centre_eV": -1.61, "lower_mark_eV": -4.8, "upper_mark_eV": -0.4}, "Zn 3d": {"electrons_per_atom": 9.9, "centre_eV": -7.24, "lower_mark_eV": -7.4, "upper_mark_eV": -7.1}}, "states_at_the_fermi_level_per_eV_per_atom": 0.89, "mean_states_per_eV_per_atom_in_ranges_from_the_fermi_level": {"−1.5 to 0 eV": 0.82, "−0.3 to 0 eV": 0.81, "0 to 0.3 eV": 1.01, "0 to 1.5 eV": 0.98}, "shares_at_the_fermi_level_percent": {"La 5d": 58, "Zr 4d": 11, "La 4f": 7, "Zn 3d": 1, "the rest": 23}, "states_at_the_fermi_level_per_eV_per_atom_of_its_element": {"La 5d": 1.38, "La 4f": 0.16, "Zr 4d": 0.77, "Zn 3d": 0.015}}, "structure": {"cell": {"a": 3.602, "c": 14.853}, "sites": [["La", "1a", 0, 0, 0], ["La", "2g", 0, 0, 0.267], ["Zr", "1b", 0, 0, 0.5], ["Zn", "2h", 0.5, 0.5, 0.1325], ["Zn", "2h", 0.5, 0.5, 0.4055]], "relaxed_in": "r²SCAN", "starting_structure": "a calculated one from the Alexandria database"}, "ground_state": {"method": "r²SCAN", "program": "our DFT code", "energy_above_hull_meV_per_atom": 48, "magnetic_order": "antiferromagnetic"}, "notes_on_the_results": {"notes": ["Within 1.5 eV of the Fermi level the density of states, per eV and atom and averaged over about 0.1 eV, is highest (1.34) at +1.10 eV. Within 1.5 eV of the Fermi level it is lowest (0.62) at the lower end of that range.", "The remaining notes are on the crystal's structure and ground state.", "DFT often gives a metal weak moments that the real one lacks, so this one's may not be real."]}, "run_times": {"this_property": ["Our DFT code, r²SCAN single point with density of states (16 atoms, 147 k-points, 845-point k-mesh for the density of states, spin-polarised): 57 s on 16 vCPUs (AMD EPYC)."]}}